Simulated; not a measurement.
{"formula": "Ca2MgSi2O7", "space_group": "P2_1/c", "property": "electric field gradients and quadrupole couplings", "method": {"name": "r²SCAN", "program": "dft", "known_error": "In our tests on 74 crystals, 83 quadrupole couplings of various elements lay typically 10% from the measured ones, and within 25% four times in five, though small ones can be far off."}, "notes": ["The gradients are for atoms at rest. Vzz is the tensor's principal value of largest size. A coupling is the size of eQVzz/h, for the isotope's tabulated quadrupole moment Q (Stone, IAEA, INDC(NDS)-0833, 2021). A site's number counts its element's sites in the structure's order.", "The remaining notes are on the crystal's structure and ground state.", "The gap in r²SCAN is typically 20 to 30% too narrow, by our tests."], "caution": "Some of these results are doubtful; see the notes after them.", "values": {"sites": {"Ca1": {"Vzz_1e21_V_per_m2": 3.39, "asymmetry": 0.53, "isotope": "43Ca", "quadrupole_coupling_size_MHz": 3.34, "highest_NQR_line_MHz": 0.695}, "Ca2": {"Vzz_1e21_V_per_m2": 3.34, "asymmetry": 0.85, "isotope": "43Ca", "quadrupole_coupling_size_MHz": 3.29, "highest_NQR_line_MHz": 0.651}, "Mg": {"Vzz_1e21_V_per_m2": -2.34, "asymmetry": 0.08, "Vzz_axis": "at 22° to its shortest bond (to O)", "isotope": "25Mg", "quadrupole_coupling_size_MHz": 11.3, "highest_NQR_line_MHz": 3.38}, "Si1": {"Vzz_1e21_V_per_m2": 2.94, "asymmetry": 0.2}, "Si2": {"Vzz_1e21_V_per_m2": -2.97, "asymmetry": 0.92}, "O1": {"Vzz_1e21_V_per_m2": 4.76, "asymmetry": 0.42, "isotope": "17O", "quadrupole_coupling_size_MHz": 2.95, "highest_NQR_line_MHz": 0.857}, "O2": {"Vzz_1e21_V_per_m2": 4.58, "asymmetry": 0.22, "isotope": "17O", "quadrupole_coupling_size_MHz": 2.83, "highest_NQR_line_MHz": 0.842}, "O3": {"Vzz_1e21_V_per_m2": 4.36, "asymmetry": 0.13, "isotope": "17O", "quadrupole_coupling_size_MHz": 2.7, "highest_NQR_line_MHz": 0.807}, "O4": {"Vzz_1e21_V_per_m2": 3.61, "asymmetry": 0.65, "isotope": "17O", "quadrupole_coupling_size_MHz": 2.24, "highest_NQR_line_MHz": 0.627}, "O5": {"Vzz_1e21_V_per_m2": 6.7, "asymmetry": 0.67, "isotope": "17O", "quadrupole_coupling_size_MHz": 4.15, "highest_NQR_line_MHz": 1.16}, "O6": {"Vzz_1e21_V_per_m2": 3.45, "asymmetry": 0.19, "isotope": "17O", "quadrupole_coupling_size_MHz": 2.14, "highest_NQR_line_MHz": 0.637}, "O7": {"Vzz_1e21_V_per_m2": 4.48, "asymmetry": 0.36, "isotope": "17O", "quadrupole_coupling_size_MHz": 2.77, "highest_NQR_line_MHz": 0.811}}}, "structure": {"cell": {"a": 9.122, "b": 7.71, "c": 9.826, "beta": 121.43}, "sites": [["Ca", "4e", 0.0702, 0.2175, 0.026], ["Ca", "4e", 0.4187, 0.5536, 0.6987], ["Mg", "4e", 0.2155, 0.6052, 0.8882], ["Si", "4e", 0.1607, 0.541, 0.2878], ["Si", "4e", 0.3864, 0.2295, 0.4181], ["O", "4e", 0.0045, 0.0619, 0.6404], ["O", "4e", 0.1426, 0.5512, 0.4442], ["O", "4e", 0.179, 0.7287, 0.2243], ["O", "4e", 0.2503, 0.095, 0.2837], ["O", "4e", 0.3404, 0.0705, 0.8408], ["O", "4e", 0.3745, 0.2266, 0.5759], ["O", "4e", 0.432, 0.6856, 0.0671]], "relaxed_in": "r²SCAN", "starting_structure": "a calculated one from the Materials Project"}, "ground_state": {"method": "r²SCAN", "program": "dft", "energy_above_hull_meV_per_atom": 20, "magnetic_order": "none"}, "notes_on_the_results": {"notes": ["Among the atoms of Mg, Vzz lies along 2 different directions.", "Where the asymmetry is near 1, Vzz's sign and axis say little."]}, "run_times": {"this_property": ["r²SCAN single point with electric field gradients (48 atoms, 64 k-points): 20 s on 16 vCPUs (AMD EPYC)."]}}